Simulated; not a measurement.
{"formula": "Sr2YAlS5", "space_group": "Cmc2_1", "property": "Bader charges", "method": {"name": "r²SCAN, with Bader's analysis of the density", "program": "our DFT code", "known_error": "In our tests on over 100 crystals, our DFT code's and VASP's mean charges of an element differed by 0.01 e in the median, and by about 0.3 e at most, in perchlorates, where our DFT code's match a calculation with all the electrons."}, "notes": ["Sites are numbered by element in the order of the structure's list, and are given only where an element's atoms differ by 0.05 e or more.", "A Bader charge is not an oxidation state: in a salt it's usually smaller, and in an alloy it also counts how the atoms share the space.", "Our own script averages the atoms' charges, and gives any maximum of the density on a bond between two like atoms of a non-metal or metalloid to those atoms.", "The remaining notes are on the crystal's structure and ground state.", "The gap in r²SCAN is typically 20 to 30% too narrow, by our tests."], "values": {"mean_charges_e": {"Sr": 1.56, "Y": 2.01, "Al": 2.33, "S": -1.49}, "charges_of_unlike_sites_e": {"S1": -1.56, "S2": -1.41, "S3": -1.52, "S4": -1.44, "S5": -1.53}, "mean_basin_volumes_Å3": {"Sr": 18.8, "Y": 14.3, "Al": 5.3, "S": 31.8}}, "structure": {"cell": {"a": 3.943, "b": 17.657, "c": 12.423}, "sites": [["Sr", "4a", 0, 0.1146, 0], ["Sr", "4a", 0, 0.1262, 0.3548], ["Y", "4a", 0, 0.2066, 0.6523], ["Al", "4a", 0, 0.4437, 0.253], ["S", "4a", 0, 0.0427, 0.6549], ["S", "4a", 0, 0.2935, 0.0056], ["S", "4a", 0, 0.3196, 0.3066], ["S", "4a", 0, 0.3547, 0.6745], ["S", "4a", 0, 0.4975, 0.9086]], "relaxed_in": "r²SCAN", "starting_structure": "a calculated one from the Alexandria database"}, "ground_state": {"method": "r²SCAN", "program": "our DFT code", "energy_above_hull_meV_per_atom": 20, "magnetic_order": "none"}, "run_times": {"this_property": ["Our DFT code, r²SCAN single point with Bader charges (18 atoms, 120 k-points): 37 s on 4 vCPUs (AMD EPYC)."]}}